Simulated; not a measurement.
{"formula": "C3H12Ag2Br2N6S3", "space_group": "P2/c", "property": "orbital make-up of the electronic states", "method": {"name": "r²SCAN+rVV10, with Löwdin's projections of the states", "program": "our DFT code", "known_error": "In our tests on 61 crystals, our DFT code and VASP agreed within 0.05 eV on a centre and 1 point on a share nine times in ten, but another choice of orbitals often changes a share by 10 to 60% of itself, and typically moves a centre by 0.1 eV, or by 0.3 for an early metal's d and 0.7 for a metal's p."}, "notes": ["Our DFT code projects the states on free atoms' orbitals, made orthogonal by Löwdin's method, and our own script averages over energy, so counts and shares are approximate.", "A shell's centre is the mean energy of the middle 80% of its filled states, over all its element's atoms, and its marks are the means around their 10% and 90% points. Its count includes its share of the bonds, so a formally empty shell has one too.", "Energies are from the valence-band top, and states are counted down to −12 eV. A shell may have gaps between its marks, so its centre is a mean and needn't be a level. Weight in a distant band can pull a mark far out, and the centre too.", "The shares of the highest filled and the lowest empty state are means over any states that are degenerate with them. Those within 0.3 eV can differ, since a flatter band nearby can outweigh that state.", "These states are calculated without spin–orbit coupling, which would split Br 4p.", "The remaining notes are on the crystal's structure and ground state.", "r²SCAN+rVV10 puts Cu's and Ag's filled d levels too high, so such a compound's gap is typically 0.6 to 1.1 eV too narrow, and can close."], "caution": "Some of these results are doubtful; see the notes after them.", "structure": {"cell": {"a": 4.157, "b": 8.192, "c": 20.437, "beta": 93.62}, "sites": [["Ag", "4g", 0.4697, 0.0483, 0.3222], ["C", "2e", 0, 0.3681, 0.25], ["C", "4g", 0.0808, 0.2389, 0.5946], ["N", "4g", -0.0079, 0.3829, 0.5693], ["N", "4g", 0.0282, 0.1051, 0.9361], ["N", "4g", 0.1776, 0.4483, 0.2952], ["H", "4g", 0.0297, 0.0066, 0.0821], ["H", "4g", 0.0858, 0.4875, 0.5885], ["H", "4g", 0.1607, 0.3886, 0.9713], ["H", "4g", 0.1804, 0.1139, 0.9768], ["H", "4g", 0.1893, 0.4282, 0.7948], ["H", "4g", 0.3034, 0.3877, 0.3319], ["S", "2e", 0, 0.1562, 0.25], ["S", "4g", 0.3185, 0.2311, 0.6663], ["Br", "4g", 0.4564, 0.2546, 0.074]], "relaxed_in": "r²SCAN+rVV10", "starting_structure": "a calculated one from the Materials Project"}, "values": {"filled_shells": {"Ag 4d": {"electrons_per_atom": 9.9, "centre_eV": -2.84, "lower_mark_eV": -4.0, "upper_mark_eV": -1.1}, "C 2p": {"electrons_per_atom": 1.9, "centre_eV": -6.75, "lower_mark_eV": -10.1, "upper_mark_eV": -4.7}, "N 2p": {"electrons_per_atom": 4.0, "centre_eV": -6.57, "lower_mark_eV": -10.6, "upper_mark_eV": -1.8}, "H 1s": {"electrons_per_atom": 0.5, "centre_eV": -8.71, "lower_mark_eV": -11.2, "upper_mark_eV": -5.6}, "S 3p": {"electrons_per_atom": 4.5, "centre_eV": -2.56, "lower_mark_eV": -5.9, "upper_mark_eV": -0.5}, "Br 4p": {"electrons_per_atom": 5.7, "centre_eV": -1.88, "lower_mark_eV": -3.3, "upper_mark_eV": -1.0}}, "shares_within_0.3_eV_of_the_valence_band_top_percent": {"S 3p": 45, "Ag 4d": 34, "Br 4p": 10, "N 2p": 5, "C 2p": 1, "the rest": 5}, "shares_within_0.3_eV_of_the_conduction_band_bottom_percent": {"C 2p": 26, "N 2p": 18, "S 3p": 6, "H 1s": 4, "Br 4p": 2, "Ag 4d": 1, "the rest": 43}, "shares_of_the_highest_filled_state_percent": {"S 3p": 47, "Ag 4d": 32, "Br 4p": 8, "N 2p": 6, "C 2p": 1, "the rest": 5}, "shares_of_the_lowest_empty_state_percent": {"H 1s": 11, "S 3p": 8, "Br 4p": 3, "N 2p": 1, "Ag 4d": 1, "C 2p": 1, "the rest": 74}}, "ground_state": {"method": "r²SCAN+rVV10", "program": "our DFT code", "energy_above_hull_meV_per_atom": 53, "magnetic_order": "none"}, "notes_on_the_results": {"notes": ["What a shell has below the lowest energy that is counted, as in the 2s bands of N, O and F, is left out, so its count can be short. That limit may run through a band here, so the marks and centres of C 2p, N 2p and H 1s may depend on it.", "The rest of the states lies in shells that aren't named, such as most elements' outer s, or in no orbital, as between the atoms. At the conduction-band bottom it is so large that the named shells are a poor description. Most metals' empty p shells aren't projected on, so their neighbours' counts and shares take in part of that weight."]}, "run_times": {"this_property": ["Our DFT code, r²SCAN+rVV10 single point with density of states (56 atoms, 54 k-points, 294-point k-mesh for the density of states): 83 s on 16 vCPUs (AMD EPYC)."]}}